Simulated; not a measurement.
{"title": "Diffusion of Cu through Mo, by vacancies", "series": ["Cu in elemental metals, on the host's site", "Guests in Mo, on the host's site"], "method": "Plane-wave PAW DFT in our DFT code, in a neutral periodic cell of the ideal crystal, of fixed size, at 0 K, with no zero-point energy or spin–orbit coupling. The learned potential PET-OMat-S 1.0 proposed starting structures, and gives none of the values. r²SCAN relaxed them with quicker settings: a 2×2×2 k-mesh, a smearing of 0.2 eV, coarser grids, larger cores for a host's late metals, and plane waves that fade out around 390 eV. r²SCAN's energies are single points at those structures, on a 5×5×5 mesh (interpolated from a coarser one) with that cutoff at 450 eV and a search for lower electronic and magnetic states, and are extrapolated from a smearing of 0.1 eV to none. PBEsol, RPBE and optB86b-vdW gave single points on the coarse mesh, with spin only where r²SCAN has moments and with those structures stretched to each one's own lattice, and take r²SCAN's correction for the mesh.", "search": "The potential found 3 forms and tried 17 paths between them. r²SCAN then made 4 relaxations, screened the saddles that could matter by single points, and made 3 climbing-image elastic bands, from bent starts. No saddle's vibrations were calculated. The search allows one vacancy, within 5.0 Å of the guest, and at most one host atom on a wrong site, so it leaves out clusters of vacancies. This is diffusion through the perfect lattice, while in a real film grain boundaries are often much faster.", "definitions": "The migration barrier is the highest saddle of the lowest path found on which the guest can travel without end, over the defect's lowest form. The pair has to travel as a whole, so the vacancy must also get round the guest, or leave it and come back. A binding energy is positive where the two attract. The activation energies are the highest saddle over the lone guest on its site, with and without the cost of making the vacancy, and hold at low temperature while few guests are paired. But where a vacancy costs less than the binding energy, most guests on these sites are paired in equilibrium, so the one with equilibrium vacancies counts from the pair, and equals the migration barrier. Clusters aren't allowed for. A guest that prefers another sort of site has to pay that difference too. A removed host atom joins the host. A relaxation volume is by how much the defect would swell a free crystal, and directions are on the conventional cell's three axes.", "known_errors": "Against measurements, the main method's activation energies were 7% off on average (0.23 eV, and at worst 32% too low, for Pt in Pt) for self-diffusion in 9 metals, and 6% off on average (0.22 eV, and at worst 17% too high, for Al in Zr) for 14 solutes in Ni, W, Ti and Zr. Differences between guests in one host were off by 0.28 eV, which is 74% of their mean size, and 10 of the 11 over 0.3 eV had the right sign. That misses our mark for the differences. The barrier wasn't checked apart from the other terms. In tests, a final mesh 1.6 times as dense moved 9 barriers by 0.01 eV on average (0.4% of their size, and 0.03 eV at most), and 21 vacancies' formation energies by 0.03 eV on average (1.4% of their size, and 0.13 eV at most). Cells of twice the size moved 14 barriers by 0.09 eV on average (3.0% of their size, and 0.39 eV at most), and 12 vacancies' formation energies by 0.07 eV on average (2.3% of their size, and 0.29 eV at most). VASP in our DFT code's place moved 7 barriers by 0.01 eV on average (0.3% of their size, and 0.02 eV at most), and 4 vacancies' formation energies by 0.01 eV on average (0.3% of their size, and 0.02 eV at most). The search can miss a lower path or form. Of 53 routes that a test searched again, twice as hard and with other potentials, 4 ended with a saddle or a resting form over 0.1 eV lower, and 2 with one that much higher, by up to 23% of the barrier. Binding energies are less sure in proportion. The denser mesh moved 7 of them by 0.03 eV on average (9% of their size, and 0.06 eV at most), and the larger cells moved 10 by 0.04 eV (10%, and 0.14 eV at most).", "host": {"name": "Mo", "structure": "body-centred cubic", "space_group": "Im-3m (229)", "r²SCAN lattice constants, Å": [3.151, 3.151, 3.151], "r²SCAN bulk modulus, GPa": 273, "supercell": "108 sites, at least 13.37 Å from their images"}, "values": {"migration barrier, eV": {"r²SCAN": 1.35, "PBEsol": 1.2, "RPBE": 1.21, "optB86b-vdW": 1.17}, "vacancy's formation energy, eV": {"r²SCAN": 3.11, "PBEsol": 2.98, "RPBE": 2.79, "optB86b-vdW": 2.9}, "activation energy with equilibrium vacancies, eV": {"r²SCAN": 4.22, "PBEsol": 4.0, "RPBE": 3.78, "optB86b-vdW": 3.88}, "binding energy of the lowest pair, eV": {"r²SCAN": 0.24, "PBEsol": 0.18, "RPBE": 0.22, "optB86b-vdW": 0.18}, "activation energy at a fixed concentration of vacancies, eV": {"r²SCAN": 1.11, "PBEsol": 1.02, "RPBE": 0.99, "optB86b-vdW": 0.98}, "r²SCAN binding energy of a pair 4.46 Å apart, partly with the quicker settings, eV": 0.01, "the path's highest hop that moves the guest": {"in which": "the guest moves 2.52 Å", "its top over the lowest pair, eV": {"r²SCAN": 0.59, "PBEsol": 0.48, "RPBE": 0.45, "optB86b-vdW": 0.45}}, "directions": "That barrier is for travel in all three dimensions.", "agreement": "r²SCAN, PBEsol, RPBE and optB86b-vdW put the migration barrier from 1.17 to 1.35 eV, a spread of 13% of r²SCAN's value."}, "rates": {"about": "Each is log₁₀ of a rate in s⁻¹, as ν exp(−E/kT) with that functional's energy. ν is 3.1 THz, the frequency in a sine-shaped well of the limiting hop's r²SCAN height, length and mass. That leaves out the entropy and the number of equivalent hops, which can add two or more decades, and an error of 0.1 eV is 0.75 decades at 400 °C.", "one pair's passages over the highest saddle": {"100 °C": {"r²SCAN": -5.8, "PBEsol": -3.7, "RPBE": -3.8, "optB86b-vdW": -3.3}, "400 °C": {"r²SCAN": 2.4, "PBEsol": 3.5, "RPBE": 3.5, "optB86b-vdW": 3.8}, "800 °C": {"r²SCAN": 6.1, "PBEsol": 6.9, "RPBE": 6.8, "optB86b-vdW": 7.0}}, "one guest atom's, with equilibrium vacancies": {"100 °C": {"r²SCAN": -44.5, "PBEsol": -41.6, "RPBE": -38.5, "optB86b-vdW": -39.9}, "400 °C": {"r²SCAN": -19.1, "PBEsol": -17.5, "RPBE": -15.8, "optB86b-vdW": -16.6}, "800 °C": {"r²SCAN": -7.3, "PBEsol": -6.3, "RPBE": -5.2, "optB86b-vdW": -5.7}}}, "the lowest form, in r²SCAN": {"form": "The guest is on a site of Mo, 0.11 Å from its centre. Empty site: Mo (2.6 Å from the guest).", "guest's nearest atoms' distances, Å": {"Mo": [2.71, 2.71, 2.72, 2.75, 2.75, 2.76, 2.84, 3.02, 3.02, 3.02, 3.16, 3.16, 3.16]}, "guest's Bader charge, e": -0.37, "guest's Bader volume, Å³": 14.3, "guest's moment, μB": 0.0, "relaxation volume, Å³": -9.2, "atoms around the guest (x y z from it, Å)": "Mo 1.53 -1.53 -1.64; Mo -1.64 -1.53 1.53; Mo 1.53 1.64 1.53; Mo 1.52 1.62 -1.62; Mo -1.63 1.62 1.52; Mo -1.63 -1.52 -1.63; Mo -1.64 1.64 -1.64; Mo 3.02 0.04 -0.03; Mo -0.03 0.04 3.02; Mo -0.04 -3.02 -0.04; Mo -0.06 3.16 -0.06; Mo -0.06 0.06 -3.16; Mo -3.16 0.07 -0.06"}, "the highest saddle, in r²SCAN": {"on a hop in which": "an atom of Mo moves 2.64 Å", "that atom's nearest atoms' distances, Å": {"Mo": [2.6, 2.6, 2.7, 2.71, 2.71, 3.18, 3.28, 3.28], "Cu": [2.66]}, "guest's nearest atoms' distances, Å": {"Mo": [2.66, 2.68, 2.7, 2.7, 2.74, 2.76, 2.79, 2.8, 3.02, 3.02, 3.03, 3.14, 3.14]}, "guest's Bader charge, e": -0.44, "guest's Bader volume, Å³": 13.5, "guest's moment, μB": 0.0, "relaxation volume, Å³": -9.6, "atoms around the guest (x y z from it, Å)": "Mo 0.60 -2.51 -0.61; Mo 1.57 1.50 -1.57; Mo 1.56 1.50 1.61; Mo -1.61 1.50 -1.56; Mo -1.62 1.51 1.62; Mo -1.56 -1.66 1.56; Mo 1.55 -1.64 1.65; Mo -1.65 -1.63 -1.55; Mo 3.02 -0.12 0.00; Mo 0.00 -0.12 -3.02; Mo -0.03 3.03 0.03; Mo -0.04 -0.06 3.14; Mo -3.14 -0.06 0.04"}, "path": {"about": "Energies here are r²SCAN's with the quicker settings, over form A, which is the lowest with the final ones. These hops can be repeated without end, and each round advances the guest by 1.58 Å along [0 1 0] on average.", "forms": {"A": {"energy, eV": 0.0, "form": "The guest is on a site of Mo, 0.11 Å from its centre. Empty site: Mo (2.6 Å from the guest)."}, "B": {"energy, eV": 0.33, "form": "The guest is on a site of Mo, 0.02 Å from its centre. Empty site: Mo (3.2 Å from the guest)."}}, "hops": [{"from": "A", "to": "B", "in which": "an atom of Mo moves 2.64 Å", "top, eV": 1.35}, {"from": "B", "to": "A", "in which": "an atom of Mo moves 2.64 Å", "top, eV": 1.35}, {"from": "A", "to": "A", "in which": "the guest moves 2.52 Å", "top, eV": 0.59}]}, "run_times": ["r²SCAN relaxation of the perfect supercell, in our DFT code (108 atoms): 127 s on 16 vCPUs (AMD EPYC).", "r²SCAN single points at the full cutoff, on the fine mesh with a search for lower electronic states, and on the coarse mesh, in our DFT code, 5 runs (107 to 108 atoms): 882 to 1,313 s each on 16 vCPUs (AMD EPYC).", "single points in PBEsol, RPBE, optB86b-vdW, in our DFT code, 4 runs (107 to 108 atoms): 163 to 796 s each on 8 vCPUs (AMD EPYC).", "relaxations of a reference crystal or molecule in each functional, in our DFT code, 4 runs (1 atoms): 5 to 11 s each on 8 vCPUs (AMD EPYC).", "a search for forms and paths with the learned potential PET-OMat-S 1.0, which only proposes structures (107 atoms): 113 s on 8 vCPUs (Intel Xeon).", "a stretch of the search for the lowest path, which is many r²SCAN relaxations and elastic bands, in our DFT code (107 atoms): 1,352 s on 16 vCPUs (AMD EPYC).", "r²SCAN single points at the full cutoff, on the fine mesh with a search for lower electronic states, and on the coarse mesh, in our DFT code, 2 runs (107 to 108 atoms): 555 to 885 s each on 32 vCPUs (AMD EPYC, Intel Xeon).", "a search for single sites' forms with the learned potential PET-OMat-S 1.0, which only proposes structures, 2 runs (107 to 108 atoms): 29 to 127 s each on 4 vCPUs (AMD EPYC, Intel Xeon).", "r²SCAN relaxations of one site, in our DFT code, 2 runs (107 to 108 atoms): 99 to 197 s each on 8 vCPUs (AMD EPYC)."]}